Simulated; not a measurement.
{"formula": "K3NaSn3Se8", "space_group": "P4/nbm", "property": "relaxed structure and ground state", "method": {"name": "B3LYP", "program": "dft", "in_general": "The crystal is relaxed with density functional theory in a plane-wave PAW code, using B3LYP, a hybrid functional that was fitted to molecules, with a fifth of exact exchange, with spin. DFT starts from a learned potential's guess (PET-MAD or PET-OMat) where that lies near the starting structure, and from the starting structure too where the guess goes far. A few collinear magnetic orders are tried wherever a moment survives, and the relaxation keeps the starting symmetry unless such an order lowers it. All this is at 0 K, for perfectly ordered crystals, without zero-point energy, spin–orbit coupling, a Hubbard U or long-range dispersion forces. Here r²SCAN relaxes each crystal first and searches its magnetic orders. B3LYP then relaxes it again on a coarser k-mesh, and its energy is corrected to the usual mesh by the change that r²SCAN shows between the two. In HSE06, where we tested it, that leaves an error of about 2 meV per atom in an insulator, and up to 20 in a metal. Where both functionals give a crystal no moments and a gap of over 0.15 eV, and r²SCAN shows that the coarser mesh displaces its structure, that is corrected in the same way."}, "structure": {"origin_choice": 2, "cell": {"a": 8.553, "c": 14.031}, "sites": [["K", "2a", 0.25, 0.25, 0], ["K", "4g", 0.25, 0.25, 0.2816], ["Na", "2c", 0.75, 0.25, 0], ["Sn", "2d", 0.75, 0.25, 0.5], ["Sn", "4h", 0.75, 0.25, 0.2451], ["Se", "8m", 0.0759, 0.9241, 0.1475], ["Se", "8m", 0.0922, 0.9078, 0.6229]], "relaxed_in": "B3LYP", "starting_structure": "a measured one from the Crystallography Open Database", "before_relaxation": {"space_group": "P4/nbm", "origin_choice": 2, "cell": {"a": 8.121, "c": 13.672}, "sites": [["K", "2a", 0.25, 0.25, 0], ["K", "4g", 0.25, 0.25, 0.2773], ["Na", "2c", 0.75, 0.25, 0], ["Sn", "2d", 0.75, 0.25, 0.5], ["Sn", "4h", 0.75, 0.25, 0.2458], ["Se", "8m", 0.0689, 0.9311, 0.1473], ["Se", "8m", 0.0858, 0.9142, 0.622]]}}, "values": {"volume_Å3_per_atom": 34.21, "density_g_per_cm3": 3.65, "formation_energy_eV_per_atom": -0.889, "band_gap_eV": 2.65, "least_direct_gap_eV": 2.65, "magnetic_order": "none"}, "measured": ["Measured at an unlisted temperature: a = 8.121 Å and c = 13.672 Å (Chen et al., Acta Crystallographica C, 2000; COD 2011406). The relaxed volume is 13.8% larger. In the measured cell, the relaxed fractional coordinates put every atom within 0.08 Å of its measured place."], "notes_on_the_results": {"notes": ["Relaxed K₃NaSn₃Se₈: space group P4/nbm, 30 atoms in the primitive cell, 34.21 Å³ per atom, 3.65 g/cm³", "Neighbours: K1 has 8 Se at 3.78 Å [KSe₈ square antiprism]. K2 has 8 Se (4 at 3.49 and 4 at 3.68 Å). Na has 4 Se at 2.95 Å [NaSe₄ tetrahedron, angles 91 to 119°]. Sn1 and Sn2 have 4 Se at 2.51 to 2.66 Å [SnSe₄ tetrahedron, angles 92 to 117°]. Se1 has 1 Sn at 2.51 Å, 1 Na at 2.95 Å and 4 K (2 at 3.68 and 2 at 3.78 Å). Se2 has 2 Sn at 2.57 and 2.66 Å (86° apart) and 2 K at 3.49 Å. The shortest Na–Sn distance is 3.44 Å, Sn–Sn 3.58 Å and K–K 3.95 Å.", "Formation energy: −0.889 eV per atom, from bcc K (space group Im-3m), bcc Na (space group Im-3m), grey Sn (space group Fd-3m) and trigonal Se (space group P3_121).", "Magnetism: no moments.", "r²SCAN had relaxed the crystal to 31.18 Å³ per atom.", "Band gap (B3LYP): 2.65 eV, direct, at Γ. On this structure r²SCAN's gap is 1.86 eV, and direct."]}, "run_times": {"this_calculation": ["The learned potential PET-MAD, first guess at the structure, which DFT may not use (30 atoms): 18 s on 4 vCPUs (AMD EPYC).", "r²SCAN single point, 2 runs (30 atoms): 32 s (75 k-points) and 60 s (18 k-points, spin-polarised) on 16 vCPUs.", "r²SCAN single point, 2 runs (30 atoms): 23 s (8 k-points) and 46 s (36 k-points) on 4 vCPUs (Intel Xeon).", "r²SCAN relaxation (30 atoms, 18 k-points, 6 steps): 18 s on 16 vCPUs (AMD EPYC).", "B3LYP relaxation (30 atoms, 8 k-points, 6 steps): 1.9 min on 32 vCPUs (AMD EPYC).", "r²SCAN single point with band energies, 2 runs (30 atoms, 8 k-points): 25 s (bands at 23 k-points) and 35 s (bands at 46 k-points) on 16 vCPUs (AMD EPYC).", "B3LYP single point with band energies (30 atoms, 8 k-points, bands at 2 k-points): 47 s on 32 vCPUs (AMD EPYC).", "Together these used 2.3 vCPU-hours."]}}